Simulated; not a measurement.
{"formula": "Na2Si3O7·H2O", "space_group": "P2_1/c", "property": "refractive index and optical absorption", "method": {"name": "r²SCAN by independent particles, moved to HSE06's gap, without excitons, local fields, phonons or spin–orbit coupling", "program": "dft", "known_error": "In our tests on 54 crystals with direct gaps over 1.2 eV, it missed the refractive index measured below the gap by 3% on average, while Abbe numbers were about a quarter too high, and absorption near the edge was often only half the measured."}, "notes": ["The onsets share the error of HSE06's gap. In our tests on 19 crystals other than halides to which it gave over 6 eV, HSE06 missed the measured gap, mostly an edge of absorption, by 0.65 eV on average, and was usually too narrow.", "The remaining notes are on the crystal's structure and ground state.", "The gap in r²SCAN is typically 20 to 30% too narrow, by our tests."], "structure": {"cell": {"a": 7.302, "b": 12.73, "c": 9.066, "beta": 119.16}, "sites": [["Na", "4e", 0.1471, 0.1684, 0.4946], ["Na", "4e", 0.2955, 0.5777, 0.9643], ["H", "4e", 0.1951, 0.0935, 0.8221], ["H", "4e", 0.1526, 0.0004, 0.6996], ["Si", "4e", 0.2211, 0.6305, 0.5635], ["Si", "4e", 0.2555, 0.1028, 0.179], ["Si", "4e", 0.3571, 0.696, 0.3103], ["O", "4e", 0.0232, 0.1565, 0.0625], ["O", "4e", 0.1138, 0.0756, 0.7044], ["O", "4e", 0.2054, 0.6172, 0.1699], ["O", "4e", 0.2599, 0.5056, 0.5814], ["O", "4e", 0.2912, 0.6805, 0.7489], ["O", "4e", 0.3217, 0.0869, 0.3701], ["O", "4e", 0.3581, 0.6878, 0.4909], ["O", "4e", 0.3959, 0.1874, 0.1392]], "relaxed_in": "r²SCAN", "starting_structure": "a measured one from the Crystallography Open Database"}, "values": {"refractive_index_at_long_wavelengths": 1.49, "electronic_permittivity": 2.21, "refractive_index_at_589_nm": 1.5, "refractive_index_at_589_nm_by_polarisation": {"at 4° from a": 1.49, "nearly perpendicular to the ab plane": 1.5, "along b": 1.5}, "birefringence_at_long_wavelengths": 0.019, "birefringence_at_589_nm": 0.019, "abbe_number": 76, "onset_of_direct_absorption_at_1_per_μm_eV": 6.73, "onset_above_band_gap_eV": 0.31, "onset_of_direct_absorption_at_10_per_μm_eV": 8.27, "direct_absorption_at_589_nm_per_μm": 0, "efficiency_of_an_ideal_solar_cell_0.5_μm_thick_by_direct_absorption_percent": 0.0}, "ground_state": {"method": "r²SCAN", "program": "dft", "energy_above_hull_meV_per_atom": 5, "magnetic_order": "none"}, "notes_on_the_results": {"notes": ["Every transition is moved up by 1.15 eV, which makes the least direct gap 6.46 eV, as in HSE06. The band gap in HSE06 is 6.42 eV, and without phonons nothing is absorbed between the two.", "The transition across r²SCAN's least direct gap, at Γ, is weak: its Kane energy 2|p|²/m is 0.30 eV, as a mean over polarisations. That is summed over the 3 transitions within about 0.03 eV of the lowest. The first transition at that point whose mean Kane energy is 1 eV or more lies 1.32 eV higher.", "Some polarisation reaches 1 per μm at 6.62 eV, and at 7.07 eV all of them do, a spread of 0.44 eV. The first polarisation lies along a and the last nearly perpendicular to the ab plane, 84° apart.", "Up to 13 eV, the mean ε₂, smoothed by 0.1 eV, has a peak of 2.2 at 12.0 eV."]}, "run_times": {"this_property": ["HSE06 single point with band energies (60 atoms, 8 k-points, bands at 5 k-points): 39 s on 32 vCPUs (AMD EPYC).", "r²SCAN single point with independent-particle optics (60 atoms, 24 k-points, 324 bands, k·p interpolation between the k-points): 60 s on 16 vCPUs (AMD EPYC).", "r²SCAN single point with independent-particle optics (60 atoms, 24 k-points, 1 k-point for the optics, 106 empty bands): 23 s on 16 vCPUs (AMD EPYC).", "Together these used 43 vCPU-minutes."]}}